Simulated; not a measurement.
{"formula": "La11Fe4Ga9", "space_group": "Cmmm", "property": "magnetic ground state among collinear orders", "method": {"name": "r²SCAN", "program": "dft", "known_error": "On metals of V to Ni other than oxides and halides in our tests, it told rightly whether a magnet has a net moment or is an antiferromagnet in 82 of 96, made strong magnets' net moments 14% too large on average, and gave moments to 13 of 22 that have no magnetic order. Its competing phases and elements may have used any of our builds. Put on one zero, their energies agreed within 0.13 meV per atom in nine of ten, but about one magnetic run in fifty ended in another state."}, "notes": ["The moments are spins alone, and a site's is that within a sphere whose radius is about 0.4 of its atom's shortest bond.", "A label such as La5 counts that element's sites, in the structure's order.", "r²SCAN puts the magnetic metals Cr, Fe and Co too low in energy beside many of their compounds, so one that has been made can seem unstable, most of all where that element is among its competing phases.", "Plain r²SCAN's moments in the antiferromagnetic metals that we tested were about right where the measured ones are large, but 1 to 2 μB too high where those are about 2 μB or less. Plain r²SCAN also gives moments, small or large, to many metals that have no magnetic order."], "caution": "Some of these results are doubtful; see the notes after them.", "structure": {"cell": {"a": 14.159, "b": 21.325, "c": 3.916}, "sites": [["La", "2a", 0, 0, 0], ["La", "4g", 0.3106, 0, 0], ["La", "4i", 0, 0.1689, 0], ["La", "4i", 0, 0.3758, 0], ["La", "8p", 0.238, 0.1731, 0], ["Fe", "8q", 0.1586, 0.3956, 0.5], ["Ga", "2c", 0.5, 0, 0.5], ["Ga", "8q", 0.0981, 0.2733, 0.5], ["Ga", "8q", 0.1554, 0.0677, 0.5]], "relaxed_in": "r²SCAN", "starting_structure": "a guess, made by putting other elements into a known structure and scaling its cell"}, "values": {"magnetic_order": "antiferromagnetic", "kind_of_order_is_decided_in_this_method": true, "net_moment_μB_per_formula_unit": 0.0, "site_moments_μB": {"La5": [0.14, -0.14], "Fe": [2.38, -2.38]}, "list_of_orders": [{"order": "the ground state's order (spins opposed in none of the Fe–Fe pairs at 3.93 Å, all at 4.42 Å, all at 4.47 Å and none at 6.75 Å)", "energy_meV_per_magnetic_atom": -18.5}, {"order": "spins opposed in none of the Fe–Fe pairs at 3.93 Å, all at 4.42 Å, all at 4.47 Å and all at 6.75 Å", "energy_meV_per_magnetic_atom": -3.5}, {"order": "spins opposed in none of the Fe–Fe pairs at 3.93 Å, all at 4.42 Å, none at 4.47 Å and none at 6.75 Å", "energy_meV_per_magnetic_atom": -0.6}, {"order": "parallel spins", "energy_meV_per_magnetic_atom": 0}, {"order": "spins opposed in all of the Fe–Fe pairs at 3.93 Å, all at 4.42 Å, all at 4.47 Å and all at 6.75 Å", "energy_meV_per_magnetic_atom": 91}]}, "ground_state": {"method": "r²SCAN", "program": "dft", "energy_above_hull_meV_per_atom": 185}, "notes_on_the_results": {"notes": ["By their coarse meshes of k-points, the list's energies can be several meV off.", "Spins are parallel out to 3.92 Å, and opposed in all of the Fe–Fe pairs at 4.45 Å and in all at 4.49 Å. The spins form (110) layers 1.3 to 5.6 Å apart, two up and two down.", "This is the lowest state found from 18 collinear starts. The list's distances and energies, per Fe, are from rougher runs with fewer k-points, on the structure relaxed from parallel spins. With the two compared states relaxed and with the full k-points, this state lies 20 meV per Fe below parallel spins. The list leaves out further states, from +0.3 up."]}}